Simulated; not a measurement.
{"formula": "Rb3Mg2CdCl9", "space_group": "P-3m1", "property": "band gap", "method": {"name": "HSE06, without phonons or spin–orbit coupling, but for the values that name the coupling", "program": "dft"}, "structure": {"cell": {"a": 7.125, "c": 8.733}, "sites": [["Rb", "1a", 0, 0, 0], ["Rb", "2d", "1/3", "2/3", 0.335], ["Mg", "2d", "1/3", "2/3", 0.84], ["Cd", "1b", 0, 0, 0.5], ["Cl", "3e", 0.5, 0, 0], ["Cl", "6i", 0.1706, 0.8294, 0.6728]], "relaxed_in": "r²SCAN+rVV10", "starting_structure": "a calculated one from the Alexandria database"}, "values": {"band_gap_eV": 4.79, "gap_type": "indirect", "valence_top_at": "A", "conduction_bottom_at": "Γ", "least_direct_gap_eV": 4.96, "least_direct_gap_at": "Γ", "band_gap_with_spin_orbit_eV": 4.77}, "ground_state": {"method": "r²SCAN+rVV10", "program": "dft", "energy_above_hull_meV_per_atom": 10, "band_gap_eV": 4.07, "magnetic_order": "none"}, "notes_on_the_results": {"notes": ["The gap with spin–orbit coupling is HSE06's, less the 0.02 eV that the coupling takes from the gap in r²SCAN on this structure."], "on_the_method": {"known_error": "In our tests on ten ionic halides to which it gave 4 to 6 eV, HSE06 was 1.1 to 2.6 eV narrower than the measured band gap."}}, "run_times": {"this_property": ["HSE06 single point with band energies (15 atoms, 18 k-points, bands at 2 k-points): 23 s on 16 vCPUs (Intel Xeon).", "r²SCAN single point, 2 runs (15 atoms): 10 s (36 k-points) and 19 s (135 k-points) on 4 vCPUs (Intel Xeon).", "r²SCAN single point with band energies, 2 runs (15 atoms, 36 k-points): 7 s (bands at 6 k-points) and 10 s (bands at 25 k-points) on 4 vCPUs (Intel Xeon).", "r²SCAN+SOC single point with band energies (15 atoms, 36 k-points, with a search for the band edges over many further k-points): 10 s on 16 vCPUs (Intel Xeon).", "Together these used 12 vCPU-minutes.", "Of these, the runs added for a study of the band edges with spin–orbit coupling (methods run: r²SCAN, r²SCAN+SOC) used 5.7 vCPU-minutes.", "A calculation may also rest on runs that weren't added for it."]}}